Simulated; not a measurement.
{"formula": "Sr3Ni4Zn4", "space_group": "I-43m", "property": "orbital make-up of the electronic states", "method": {"name": "r²SCAN, with Löwdin's projections of the states", "program": "our DFT code", "known_error": "In our tests on 61 crystals, our DFT code and VASP agreed within 0.05 eV on a centre and 1 point on a share nine times in ten, but another choice of orbitals often changes a share by 10 to 60% of itself, and typically moves a centre by 0.1 eV, or by 0.3 for an early metal's d and 0.7 for a metal's p."}, "notes": ["Our DFT code projects the states on free atoms' orbitals, made orthogonal by Löwdin's method, and our own script averages over energy, so counts and shares are approximate.", "A shell's centre is the mean energy of the middle 80% of its filled states, over all its element's atoms, and its marks are the means around their 10% and 90% points. Its count includes its share of the bonds, so a formally empty shell has one too.", "In our tests against measurement (in arXiv:1505.05245 and arXiv:2007.11150), r²SCAN put the d states of Zn and Cd 1.6 to 3.2 eV too high.", "Energies are from the Fermi level, and states are counted down to −12 eV, or −17 for Zn 3d. A shell may have gaps between its marks, so its centre is a mean and needn't be a level. Weight in a distant band can pull a mark far out, and the centre too.", "Densities of states are of both spins, and are converged to about 5%, except beside narrow peaks and in dips. Those at the Fermi level are averaged over about 0.1 eV, so beside a steep edge they take in its tail.", "The rest of the states lies in shells that aren't named, such as most elements' outer s, or in no orbital, as between the atoms. Most metals' empty p shells aren't projected on, so their neighbours' counts and shares take in part of that weight.", "The empty d shell of Sr is projected on for the shares, and not for the counts.", "The d shell of Sr is wide enough to take in part of the neighbours' states, so its weight at the Fermi level can be too high."], "values": {"filled_shells": {"Ni 3d": {"electrons_per_atom": 9.1, "centre_eV": -1.64, "lower_mark_eV": -2.9, "upper_mark_eV": -0.8}, "Zn 3d": {"electrons_per_atom": 10.0, "centre_eV": -7.21, "lower_mark_eV": -7.3, "upper_mark_eV": -7.1}}, "states_at_the_fermi_level_per_eV_per_atom": 0.79, "mean_states_per_eV_per_atom_in_ranges_from_the_fermi_level": {"−1.5 to 0 eV": 1.46, "−0.3 to 0 eV": 0.74, "0 to 0.3 eV": 0.51, "0 to 1.5 eV": 0.56}, "shares_at_the_fermi_level_percent": {"Ni 3d": 38, "Sr 4d": 27, "Zn 3d": 1, "the rest": 35}, "states_at_the_fermi_level_per_eV_per_atom_of_its_element": {"Sr 4d": 0.78, "Ni 3d": 0.82, "Zn 3d": 0.014}}, "structure": {"cell": {"a": 7.524}, "sites": [["Sr", "6b", 0, 0.5, 0.5], ["Ni", "8c", 0.1148, 0.1148, 0.1148], ["Zn", "8c", 0.3003, 0.3003, 0.3003]], "relaxed_in": "r²SCAN", "starting_structure": "a calculated one from the Alexandria database"}, "ground_state": {"method": "r²SCAN", "program": "our DFT code", "energy_above_hull_meV_per_atom": 5, "magnetic_order": "none"}, "notes_on_the_results": {"notes": ["Within 1.5 eV of the Fermi level the density of states, per eV and atom and averaged over about 0.1 eV, is highest (3.51) at −1.25 eV. It stays above half of that from −1.48 to −0.93 eV. Within 1.5 eV of the Fermi level it is lowest (0.15) at −0.65 eV."]}, "run_times": {"this_property": ["Our DFT code, r²SCAN single point with density of states, 2 runs (11 atoms, 7×7×7 k-mesh, 13×13×13 k-mesh for the density of states): 18 to 22 s each on 16 vCPUs (AMD EPYC).", "Of these, the runs added for the analysis of the shells (methods run: r²SCAN) used 5.9 vCPU-minutes.", "Of these, the runs added for the analysis of the Fermi level (methods run: r²SCAN) used 4.8 vCPU-minutes.", "A calculation may also rest on runs that weren't added for it."]}}